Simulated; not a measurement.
{"formula": "SrGa2SiO6", "space_group": "C2/c", "property": "Seebeck coefficient against doping and temperature", "of": {"carriers": "electrons"}, "method": {"name": "Boltzmann equation at a constant relaxation time, on r²SCAN's bands with spin–orbit coupling", "program": "The DFT code and BoltzTraP2 26.3.1", "known_error": "In our only tests with gaps over 1 eV in r²SCAN, on three oxides and TiCoSb, whose gaps reach 2.2 eV, it fell short of all 14 measured coefficients, typically by a third."}, "notes": ["BoltzTraP2 interpolated the bands from 162 k-points that symmetry leaves distinct, and misses further points near the edges by about 1 meV.", "Each mass is that of one parabolic band with as many electrons and the same conductivity or Seebeck coefficient.", "The values without an axis are for grains of all orientations side by side. In so low a symmetry the axes are the conductivity's principal ones, which are found anew at each doping and temperature.", "While one sign of carrier conducts, the coefficient depends on how the relaxation time changes with energy, and not on its length. The second set of values has scattering in proportion to the density of states, which in doped crystals missed measurements by more, nearly always falling short, and sometimes had the wrong sign.", "The highest power factor is sought among the dopings of 10¹⁷ to 10²¹ per cm³ that give the coefficient the carriers' own sign, and leave the Fermi level within 0.5 eV of the gap.", "Doping only moves the Fermi level in the static crystal's bands, which is crude at 10²¹ per cm³. Phonon drag and polarons are left out, and whether the crystal can be so doped or so heated isn't calculated.", "The remaining notes are on the crystal's structure and ground state.", "The gap in r²SCAN is typically 20 to 30% too narrow, by our tests."], "caution": "Some of these results are doubtful; see the notes after them.", "structure": {"cell": {"a": 10.844, "b": 9.171, "c": 6.293, "beta": 119.79}, "sites": [["Sr", "4e", 0, 0.1854, 0.25], ["Ga", "8f", 0.2015, 0.4411, 0.1553], ["Si", "4e", 0, 0.8126, 0.25], ["O", "8f", 0.0969, 0.2784, 0.9961], ["O", "8f", 0.1022, 0.0854, 0.691], ["O", "8f", 0.1717, 0.4245, 0.4202]], "relaxed_in": "r²SCAN", "starting_structure": "a calculated one from the Alexandria database"}, "values": {"net_doping_per_cm3": [1e+18, 1e+19, 1e+20, 1e+21], "seebeck_coefficient_microvolt_per_K": {"300 K": [-386, -197, -61, null], "600 K": [-477, -282, -113, null], "900 K": [-531, -334, -153, null]}, "seebeck_coefficient_with_scattering_by_density_of_states_microvolt_per_K": {"300 K": [-336, -155, -37, null], "600 K": [-427, -234, -76, null], "900 K": [-479, -283, -109, null]}, "seebeck_coefficient_by_axis_microvolt_per_K": {"best conducting": {"300 K": [-387, -198, -61, null], "600 K": [-478, -283, -114, null], "900 K": [-532, -336, -155, null]}, "second": {"300 K": [-386, -197, -60, null], "600 K": [-476, -282, -112, null], "900 K": [-530, -334, -153, null]}, "third": {"300 K": [-386, -197, -60, null], "600 K": [-476, -281, -112, null], "900 K": [-530, -333, -152, null]}}, "conductivity_over_relaxation_time_1e18_per_ohm_m_s": {"300 K": [0.064, 0.63, 6.0, null], "600 K": [0.062, 0.61, 5.9, null], "900 K": [0.06, 0.59, 5.7, null]}, "conductivity_over_relaxation_time_by_axis_1e18_per_ohm_m_s": {"best conducting": {"300 K": [0.074, 0.74, 7.0, null], "600 K": [0.072, 0.72, 6.9, null], "900 K": [0.07, 0.7, 6.7, null]}, "second": {"300 K": [0.059, 0.58, 5.5, null], "600 K": [0.057, 0.56, 5.4, null], "900 K": [0.055, 0.54, 5.2, null]}, "third": {"300 K": [0.059, 0.58, 5.5, null], "600 K": [0.056, 0.56, 5.3, null], "900 K": [0.054, 0.54, 5.2, null]}}, "fermi_level_above_the_conduction_band_bottom_eV": {"300 K": [-0.05, 0.02, 0.17, null], "600 K": [-0.16, -0.03, 0.16, null], "900 K": [-0.29, -0.1, 0.13, null]}, "conductivity_mass_in_electron_masses": {"300 K": [0.44, 0.44, 0.47, null], "600 K": [0.46, 0.46, 0.48, null], "900 K": [0.47, 0.48, 0.49, null]}, "seebeck_mass_in_electron_masses": {"300 K": [0.43, 0.44, 0.44, null], "600 K": [0.44, 0.44, 0.45, null], "900 K": [0.45, 0.45, 0.45, null]}, "highest_power_factor_over_relaxation_time_1e10_W_per_m_K2_s": {"300 K": 2.7, "600 K": 7.6, "900 K": 14}, "doping_at_that_power_factor_per_cm3": {"300 K": 3e+19, "600 K": 7e+19, "900 K": 1e+20}, "seebeck_coefficient_at_that_power_factor_microvolt_per_K": {"300 K": -129, "600 K": -134, "900 K": -136}, "gap_of_these_bands_eV": 3.64}, "ground_state": {"method": "r²SCAN", "program": "dft", "energy_above_hull_meV_per_atom": 60, "magnetic_order": "none"}, "notes_on_the_results": {"notes": ["The bands have a gap of 3.64 eV, against a gap of 3.64 eV without spin–orbit coupling.", "Within 0.3 eV of their bottom, the conduction bands have minima at Γ (one valley).", "A null Seebeck coefficient at one doping is where the Fermi level would lie over 0.5 eV beyond the gap, which wasn't calculated."]}, "run_times": {"this_property": ["r²SCAN+SOC single point with band energies, 3 runs (20 atoms, 36 k-points): from 30 s (bands at 46 k-points) to 1.8 min (bands at 110 k-points) on 16 vCPUs (Intel Xeon), summing to 3.3 min.", "BoltzTraP2, band interpolation and Boltzmann transport (20 atoms, 12 bands, 162 irreducible k-points): 4 s on 4 vCPUs (AMD EPYC).", "BoltzTraP2, band interpolation and search for valleys (20 atoms, 12 bands, 162 irreducible k-points): 4 s on 4 vCPUs (AMD EPYC).", "Together these used 53 vCPU-minutes."]}}